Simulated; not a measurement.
{"material": "amorphous Ge₄₃Si₂₁S₃₆", "family": "infrared chalcogenide glasses", "design": {"base": "Ge", "second": "Si", "second_percent": 21, "third": "S", "third_percent": 36, "fourth": null, "fourth_percent": 0}, "nominal_atomic_percent": {"Ge": 43.0, "S": 36.0, "Si": 21.0}, "method": "One cell of this glass, which learned potentials quenched from the melt and DFT then relaxed. One cell's values scatter about the glass's. The melts were cooled under a load, which was chosen to bring six trial glasses near their measured densities. So fast a quench leaves more disorder than a real glass has, and the composition may really crystallise or unmix. VASP then calculated the cells in r²SCAN+rVV10 at one k-point, without spin. A cell counts as relaxed if no force is over 0.15 eV/Å. A learned potential proposes how the ions follow a strain or a field, and directions in which it slides are pinned. That can leave one cell's modulus a fifth too high. The moduli are Voigt's averages, an upper bound. Neighbours are counted within 0.4 Å of the sum of their covalent radii but not across four-membered rings, and their means are over the atoms. The mean bond length averages each kind of bond's median. The formation energy is from the elements' crystals and molecules, whose runs had their own cutoff and k-meshes, with no correction. The electrons' responses are plain r²SCAN's. The spectrum is of independent electrons on a finer mesh, with the empty bands raised by HSE06's shift. Tauc's line is fitted where α is 100,000 to 400,000 per cm. The index is at 1550 nm, from that spectrum alone. The index leaves out the defects' absorption, below the Tauc gap or under 0.25 eV in r²SCAN. A nearly gapless cell's index can be a fifth from the others'.", "check_against_measurements": {"summary": "Against measurements on chalcogenide films and glasses, this method's mean error, and its root-mean-square error in a change, were: density 3% low and 4% (32 cases, and 1 with no value); Young's modulus 14% low and 20% (32 cases); index 7% high and 11% (18 cases); dielectric constant κ 4% high and 24% (8 cases, and 2 with no value); Tauc gap 22% low and 29% (27 cases). Over amorphous materials of all sorts, they were 1% high and 2% for 50 bond lengths, and 1% high and 13% for 53 coordination numbers. Between like materials the Tauc gap did no better than predicting no change. There were too few cases to judge dielectric constant κ. No formation energy or thermal conductivity was compared.", "properties": {"density": {"bar": "met", "least_change_taken_as_resolved": "10%"}, "Young's modulus": {"bar": "missed, with an error in a change of 20%, against a bar of 13% and 44% for predicting no change", "least_change_taken_as_resolved": "22%"}, "refractive index": {"bar": "missed, with an error in a change of 11%, against a bar of 3.5% and 22% for predicting no change", "least_change_taken_as_resolved": "13%"}, "mean bond length": {"bar": "missed, with an error in a change of 2.7% among films, against a bar of 2% and 22% for predicting no change", "least_change_taken_as_resolved": "4%"}, "mean coordination number": {"bar": "missed, with an error in a change of 13% (15% among films), against a bar of 10% and 69% for predicting no change", "least_change_taken_as_resolved": "17%"}}, "failed": {"Tauc gap, between like materials": "an error in a change of 29%, against a bar of 9% and 24% for predicting no change"}}, "atoms_in_the_cell": {"Ge": 43, "S": 36, "Si": 21}, "density_g_per_cm3": 3.222, "youngs_modulus_gpa": 43.07, "mean_coordination": 3.26, "mean_bond_length_angstrom": 2.334, "formation_energy_ev_per_atom": -0.189, "bulk_modulus_gpa": 23.956, "shear_modulus_gpa": 17.941, "failures": [], "structure_from_the_learned_potential": {"cubic_cell_side_angstrom": 13.611, "positions_angstrom": {"Ge": [[6.39, 11.903, 10.56], [6.252, 9.287, 1.092], [8.729, 11.408, 10.812], [0.186, 2.207, 12.152], [4.41, 3.342, 11.832], [3.742, 6.596, 13.55], [0.412, 9.954, 0.898], [3.263, 1.045, 2.079], [2.542, 8.129, 12.123], [11.526, 2.955, 12.873], [2.555, 7.991, 9.683], [6.583, 8.526, 12.386], [1.697, 11.605, 11.08], [9.639, 5.68, 1.707], [10.105, 8.233, 1.666], [5.779, 6.209, 12.237], [10.358, 8.935, 12.977], [3.37, 1.055, 11.686], [5.309, 9.739, 10.704], [11.985, 9.865, 2.355], [3.938, 3.035, 0.698], [4.381, 10.913, 0.843], [6.059, 12.786, 8.333], [0.201, 5.669, 0.118], [4.785, 7.541, 1.902], [10.952, 12.066, 3.292], [11.369, 5.283, 13.489], [7.389, 13.475, 1.74], [9.089, 11.753, 1.631], [3.509, 10.357, 12.203], [5.079, 13.288, 0.897], [9.932, 11.293, 12.983], [4.984, 7.952, 8.815], [5.476, 13.551, 12.123], [2.378, 4.973, 1.169], [7.6, 5.071, 0.01], [0.467, 12.139, 13.171], [1.781, 0.711, 13.565], [0.338, 8.042, 12.987], [11.063, 0.966, 0.541], [11.779, 12.8, 12.544], [12.502, 10.179, 9.846], [2.342, 0.005, 9.859]], "S": [[7.329, 0.99, 7.929], [9.725, 12.817, 9.411], [11.974, 0.417, 2.457], [5.665, 12.019, 4.099], [4.187, 4.763, 4.525], [6.53, 2.016, 11.688], [9.101, 6.205, 10.828], [8.593, 12.979, 5.244], [6.047, 4.027, 1.624], [13.28, 11.541, 6.278], [1.606, 11.495, 3.555], [3.041, 12.292, 6.46], [11.857, 4.772, 9.736], [9.034, 9.444, 9.707], [1.104, 3.162, 8.693], [9.814, 2.528, 11.407], [11.78, 4.925, 3.501], [12.909, 8.707, 4.076], [5.946, 1.876, 4.605], [6.585, 4.18, 7.086], [8.749, 1.624, 0.967], [7.264, 6.128, 4.18], [12.477, 0.493, 8.814], [3.988, 2.021, 7.433], [1.103, 5.921, 5.017], [9.654, 5.713, 6.369], [0.953, 6.572, 8.808], [6.639, 10.848, 7.266], [1.189, 2.946, 3.738], [3.184, 8.373, 3.251], [1.924, 9.167, 6.184], [9.066, 3.003, 4.684], [1.122, 4.423, 11.823], [5.54, 6.008, 10.019], [8.117, 9.485, 4.535], [12.326, 3.397, 6.297]], "Si": [[7.988, 4.64, 5.554], [1.227, 10.033, 9.364], [2.272, 4.836, 3.575], [0.488, 1.442, 9.832], [3.783, 13.552, 7.978], [6.991, 0.117, 4.056], [1.514, 10.983, 7.258], [8.252, 9.665, 2.357], [11.226, 6.215, 11.23], [2.476, 10.097, 2.167], [10.703, 4.26, 5.219], [0.554, 10.164, 4.893], [0.367, 4.832, 9.793], [12.139, 8.398, 11.501], [7.27, 11.283, 5.3], [11.7, 12.575, 10.14], [5.533, 5.564, 3.083], [8.728, 8.232, 11.442], [8.216, 2.815, 12.777], [6.004, 2.136, 6.752], [13.441, 4.26, 4.698]]}}, "structure_relaxed_by_dft": {"cubic_cell_side_angstrom": 13.588, "positions_angstrom": {"Ge": [[6.371, 11.876, 10.534], [6.261, 9.274, 1.087], [8.713, 11.367, 10.738], [0.23, 2.239, 12.138], [4.349, 3.325, 11.789], [3.716, 6.571, 13.547], [0.411, 9.912, 0.882], [3.236, 1.057, 2.09], [2.547, 8.107, 12.046], [11.528, 2.958, 12.827], [2.663, 7.959, 9.592], [6.518, 8.437, 12.366], [1.689, 11.59, 11.094], [9.596, 5.633, 1.67], [10.109, 8.187, 1.707], [5.71, 6.119, 12.213], [10.326, 8.877, 12.961], [3.353, 0.993, 11.707], [5.284, 9.691, 10.659], [11.96, 9.88, 2.332], [3.851, 3.06, 0.694], [4.379, 10.89, 0.863], [6.008, 12.761, 8.304], [0.171, 5.681, 0.146], [4.801, 7.516, 1.901], [10.997, 12.094, 3.298], [11.318, 5.312, 13.406], [7.364, 13.445, 1.792], [9.105, 11.76, 1.668], [3.511, 10.325, 12.191], [5.072, 13.272, 0.917], [9.831, 11.25, 12.95], [5.099, 7.903, 8.755], [5.462, 13.495, 12.124], [2.318, 5.01, 1.231], [7.583, 5.01, 13.549], [0.399, 12.106, 13.151], [1.75, 0.682, 13.563], [0.344, 8.03, 12.915], [11.085, 0.975, 0.556], [11.681, 12.759, 12.532], [12.754, 10.352, 10.015], [2.317, 0.003, 9.837]], "S": [[7.327, 0.972, 7.929], [9.779, 12.645, 9.235], [12.086, 0.442, 2.424], [5.589, 11.972, 4.125], [4.205, 4.791, 4.528], [6.505, 1.997, 11.673], [9.054, 6.151, 10.738], [8.526, 12.913, 5.267], [6.014, 3.949, 1.608], [13.208, 11.487, 6.262], [1.582, 11.471, 3.534], [2.851, 12.6, 6.345], [11.841, 4.737, 9.715], [8.954, 9.352, 9.706], [1.153, 3.247, 8.677], [9.794, 2.45, 11.395], [11.8, 4.805, 3.461], [12.878, 8.672, 4.061], [5.905, 1.863, 4.649], [6.62, 4.208, 7.073], [8.767, 1.643, 1.032], [7.297, 6.087, 4.104], [12.386, 0.683, 8.857], [4.027, 2.109, 7.551], [1.092, 5.856, 5.094], [9.692, 5.694, 6.294], [0.815, 6.71, 8.908], [6.607, 10.797, 7.272], [1.244, 2.909, 3.763], [3.152, 8.331, 3.238], [1.991, 9.23, 6.152], [9.044, 2.957, 4.665], [1.149, 4.467, 11.829], [5.538, 5.929, 9.988], [8.071, 9.434, 4.525], [12.299, 3.308, 6.282]], "Si": [[8.013, 4.625, 5.516], [1.381, 10.065, 9.248], [2.273, 4.825, 3.632], [0.517, 1.53, 9.801], [3.764, 0.013, 7.956], [6.922, 0.084, 4.101], [1.541, 11.08, 7.151], [8.259, 9.653, 2.357], [11.175, 6.23, 11.136], [2.466, 10.059, 2.159], [10.705, 4.186, 5.18], [0.535, 10.132, 4.869], [0.366, 4.881, 9.802], [12.114, 8.415, 11.456], [7.208, 11.223, 5.292], [11.695, 12.669, 10.119], [5.546, 5.512, 3.047], [8.671, 8.155, 11.446], [8.198, 2.745, 12.774], [6.02, 2.167, 6.783], [13.433, 4.185, 4.71]]}}, "run_times": ["melt and quench on a learned NEP in LAMMPS, and an anneal on PET-MAD-S 1.6, 6 runs (100 atoms): 1,451 to 1,481 s each on 4 vCPUs (AMD EPYC).", "r²SCAN+rVV10 relaxation in VASP, 6 runs (100 atoms): 286 to 1,272 s each on 16 vCPUs (AMD EPYC, Intel Xeon).", "r²SCAN response to a field in VASP, 2 runs (100 atoms): 1,185 to 2,163 s each on 16 vCPUs (AMD EPYC).", "r²SCAN+rVV10 force constants in VASP, 2 runs (100 atoms): 386 to 551 s each on 16 vCPUs (AMD EPYC).", "r²SCAN+rVV10 elastic constants in VASP, 6 runs (100 atoms): 746 to 1,012 s each on 16 vCPUs (AMD EPYC, Intel Xeon).", "HSE06 levels in VASP, 4 runs (100 atoms): 118 to 162 s each on 16 vCPUs (AMD EPYC, Intel Xeon).", "r²SCAN optical spectrum in VASP, 4 runs (100 atoms): 278 to 536 s each on 16 vCPUs (AMD EPYC, Intel Xeon).", "r²SCAN response to a field in VASP, with no result, 2 runs: 44 to 106 s each on 16 vCPUs (AMD EPYC, Intel Xeon)."]}